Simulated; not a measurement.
{"material": "Mo(110) on TiO₂-ended BaTiO₃(001) (cubic perovskite structure)", "family": "metal films on oxides and halides", "design": {"metal": "Mo(110)", "substrate": "BaTiO3(001):TiO2"}, "interface": "Mo(110) on TiO₂-ended BaTiO₃(001) (cubic perovskite structure)", "metal_structure": "bcc", "model": "A clean film on a clean face, at 0 K. It is strained to a common cell with at least six of its atoms to a layer, and never to a smaller one or a multiple of that, even where the two lattices match, so it usually meets the face at many different sites. The work of adhesion is the work to part them, or twice the metal's surface energy if that is less. The contact angle follows from it by the Young–Dupré equation.", "method": "r²SCAN+rVV10 with PAW at 450 eV, in the DFT code. The learned potential PET-MAD searched for the face's reconstruction and the film's placing, and DFT relaxed the lowest that it found, with the ceramic's lower half held and the film's outer layers rigid. There is no dipole correction. Each material's crystal and surface energy, and an insulator's band edges, were calculated once beforehand, and aren't among this design's timed runs.", "check_against_measurements": {"summary": "The work of adhesion was compared with published wetting, mostly read at second hand (Harding 1970, Ogino 1973, Li 1992, Gladkikh 2015, and others). Nearly all is of liquid drops, whose works were divided by 0.78, the median ratio of the liquids' measured tensions to the calculated surface energies. On 46 pairs, changes were 0.73 J/m² off, against 0.84 for predicting none, but changes of substrate alone were no better than predicting none, and Fe, Co and Ni on silica came out about 1 J/m² too low. So the least change is supported only for a change of metal. A single contact angle, fitted to all pairs, does better, at 0.60. Pairs that reacted in the laboratory were left out, though some are allowed here, such as Ti on MgO. The angle was not scored, and the height and the barrier are unchecked. Three pairs that were found later, on Y₂O₃ and BaTiO₃, were missed by 0.4 to 0.6 J/m², and leave those figures nearly as they are. Only 16 of the listed crystals were compared, so the rest are unchecked, as are films of Sb, Bi and compounds.", "properties": {"work of adhesion": {"bar": "missed, with an error in a change of 0.73 J/m² where at most 0.45 was allowed, and 73% of signs right where 80% were needed", "least_change_taken_as_resolved": "0.8 J/m²"}}, "failed": {"a work of adhesion's change between two substrates": "an error in a change of 0.68 J/m², against a bar of 0.45 and 0.60 for predicting no change"}}, "warnings": ["A barrier below about 1 eV may be no barrier at all, since r²SCAN's Fermi level stops near its own conduction edge, which lies up to 0.8 eV below HSE06's.", "There is no Hubbard U, and no spin unless the metal is a magnet, so electrons that pass to the oxide's cations are poorly described."], "work_of_adhesion_J_per_m2": 2.36, "work_to_part_J_per_m2": 2.36, "work_to_part_before_sides_relax_J_per_m2": 3.57, "work_to_part_by_PET_MAD_J_per_m2": 1.83, "given_back_as_sides_relax_J_per_m2": {"film": 0.22, "ceramic": 1.0}, "contact_angle_degrees": 108, "metal_surface_energy_J_per_m2": 3.37, "ceramic_surface_energy_mean_of_both_faces_J_per_m2": 1.28, "first_layer_above_highest_ceramic_atom_angstrom": 1.84, "first_layer_to_nearest_ceramic_atom": {"Mo–Ba": {"least_angstrom": 4.07, "mean_angstrom": 4.49, "film_atoms": 9, "film_atoms_near_the_least": 3, "near_means_within_angstrom": 0.35}, "Mo–O": {"least_angstrom": 2.15, "mean_angstrom": 2.23, "film_atoms": 9, "film_atoms_near_the_least": 9, "near_means_within_angstrom": 0.35}, "Mo–Ti": {"least_angstrom": 2.51, "mean_angstrom": 2.81, "film_atoms": 9, "film_atoms_near_the_least": 6, "near_means_within_angstrom": 0.35}}, "in_the_top_angstrom_of_a_cell_of_the_bare_face": "2 O and 1 Ti", "area_angstrom2": 63.4, "film_principal_strains": [0.0344, -0.0248], "angle_as_laid_between_film_shortest_in_plane_bond_and_face_shortest_repeat_degrees": 0.0, "k_mesh": [3, 3, 1], "electron_barrier_with_HSE06_edges_eV": 0.07, "ceramic_HSE06_gap_on_its_mesh_eV": 3.25, "barrier_range_over_the_middle_atoms_eV": 0.47, "barrier_definition": "The bulk's HSE06 conduction edge, lined up on the electrostatic potential at the slab's middle atoms, less the slab's r²SCAN+rVV10 Fermi level. The range is the span of those atoms' line-ups. That span is between single sites of a thin, relaxed slab, and isn't the mean's error. In 173 test designs the innermost atoms alone moved the mean by at most about 0.25 eV.", "bulk_HSE06_and_r2SCAN_edges_seconds_on_16_CPUs": 14, "structure_relaxed_by_PET_MAD": {"cell_angstrom": [[7.965, 0.0, 0.0], [0.0, 7.965, 0.0], [0.0, 0.0, 29.848]], "elements": ["Ba", "Ba", "Ba", "Ba", "O", "O", "O", "O", "Ti", "Ti", "Ti", "Ti", "O", "O", "O", "O", "O", "O", "O", "O", "Ba", "Ba", "Ba", "Ba", "O", "O", "O", "O", "Ti", "Ti", "Ti", "Ti", "O", "O", "O", "O", "O", "O", "O", "O", "Ba", "Ba", "Ba", "Ba", "O", "O", "O", "O", "Ti", "Ti", "Ti", "Ti", "O", "O", "O", "O", "O", "O", "O", "O", "Mo", "Mo", "Mo", "Mo", "Mo", "Mo", "Mo", "Mo", "Mo", "Mo", "Mo", "Mo", "Mo", "Mo", "Mo", "Mo", "Mo", "Mo", "Mo", "Mo", "Mo", "Mo", "Mo", "Mo", "Mo", "Mo", "Mo", "Mo", "Mo", "Mo", "Mo", "Mo", "Mo", "Mo", "Mo", "Mo"], "positions_angstrom": [[0.006, 0.007, 5.522], [0.006, 3.989, 5.522], [3.989, 0.007, 5.522], [3.989, 3.989, 5.522], [1.987, 1.987, 5.5], [1.987, 5.97, 5.5], [5.97, 1.987, 5.5], [5.97, 5.97, 5.5], [2.004, 2.006, 7.386], [2.004, 5.988, 7.386], [5.987, 2.006, 7.386], [5.987, 5.988, 7.386], [7.957, 1.987, 7.413], [7.957, 5.969, 7.413], [3.975, 1.987, 7.413], [3.975, 5.969, 7.413], [1.987, 7.957, 7.413], [1.987, 3.974, 7.413], [5.97, 7.957, 7.413], [5.97, 3.974, 7.413], [0.0, 0.0, 9.457], [0.0, 3.982, 9.457], [3.982, 0.0, 9.457], [3.982, 3.982, 9.457], [1.991, 1.991, 9.457], [1.991, 5.974, 9.457], [5.974, 1.991, 9.457], [5.974, 5.974, 9.457], [1.942, 1.985, 11.384], [1.946, 5.925, 11.396], [5.942, 1.98, 11.388], [5.948, 5.919, 11.382], [0.038, 2.008, 11.459], [0.025, 5.982, 11.454], [4.026, 2.034, 11.478], [4.015, 5.954, 11.474], [2.019, 0.031, 11.461], [2.0, 4.005, 11.47], [5.978, 0.03, 11.463], [6.007, 4.004, 11.472], [0.0, 7.962, 13.338], [0.003, 3.982, 13.534], [3.978, 7.962, 13.301], [3.982, 3.983, 13.457], [1.982, 2.037, 13.506], [1.95, 5.957, 13.512], [6.036, 2.024, 13.525], [6.007, 5.945, 13.51], [2.188, 1.928, 15.442], [1.963, 6.185, 15.492], [6.015, 1.781, 15.484], [5.794, 6.044, 15.439], [7.842, 2.423, 15.919], [8.088, 5.557, 15.915], [4.05, 1.582, 15.514], [3.931, 6.393, 15.519], [1.566, 0.084, 15.541], [2.446, 3.849, 15.866], [6.412, -0.07, 15.546], [5.52, 4.14, 15.874], [9.365, 8.311, 17.708], [6.574, 7.639, 17.714], [11.928, 6.634, 17.677], [9.302, 11.057, 17.633], [6.825, 10.178, 17.89], [11.976, 9.319, 17.676], [9.118, 5.774, 17.889], [6.64, 12.859, 17.635], [11.956, 11.953, 17.52], [10.632, 7.528, 19.874], [7.925, 6.66, 19.927], [5.31, 5.753, 19.835], [10.622, 10.195, 19.835], [8.011, 9.287, 19.927], [5.304, 8.421, 19.878], [10.635, 12.831, 19.876], [7.965, 11.957, 19.935], [5.3, 11.081, 19.876], [9.294, 8.413, 22.125], [6.64, 7.528, 22.125], [11.949, 6.643, 22.125], [9.294, 11.068, 22.125], [6.64, 10.183, 22.125], [11.949, 9.298, 22.125], [9.294, 5.758, 22.125], [6.64, 12.838, 22.125], [11.949, 11.953, 22.125], [10.622, 7.528, 24.348], [7.967, 6.643, 24.348], [5.312, 5.758, 24.348], [10.622, 10.183, 24.348], [7.967, 9.298, 24.348], [5.312, 8.413, 24.348], [10.622, 12.838, 24.348], [7.967, 11.953, 24.348], [5.312, 11.068, 24.348]]}, "structure_relaxed_by_DFT": {"cell_angstrom": [[7.965, 0.0, 0.0], [0.0, 7.965, 0.0], [0.0, 0.0, 29.848]], "elements": ["Ba", "Ba", "Ba", "Ba", "O", "O", "O", "O", "Ti", "Ti", "Ti", "Ti", "O", "O", "O", "O", "O", "O", "O", "O", "Ba", "Ba", "Ba", "Ba", "O", "O", "O", "O", "Ti", "Ti", "Ti", "Ti", "O", "O", "O", "O", "O", "O", "O", "O", "Ba", "Ba", "Ba", "Ba", "O", "O", "O", "O", "Ti", "Ti", "Ti", "Ti", "O", "O", "O", "O", "O", "O", "O", "O", "Mo", "Mo", "Mo", "Mo", "Mo", "Mo", "Mo", "Mo", "Mo", "Mo", "Mo", "Mo", "Mo", "Mo", "Mo", "Mo", "Mo", "Mo", "Mo", "Mo", "Mo", "Mo", "Mo", "Mo", "Mo", "Mo", "Mo", "Mo", "Mo", "Mo", "Mo", "Mo", "Mo", "Mo", "Mo", "Mo"], "positions_angstrom": [[0.006, 0.007, 5.522], [0.006, 3.989, 5.522], [3.989, 0.007, 5.522], [3.989, 3.989, 5.522], [1.987, 1.987, 5.5], [1.987, 5.97, 5.5], [5.97, 1.987, 5.5], [5.97, 5.97, 5.5], [2.004, 2.006, 7.386], [2.004, 5.988, 7.386], [5.987, 2.006, 7.386], [5.987, 5.988, 7.386], [7.957, 1.987, 7.413], [7.957, 5.969, 7.413], [3.975, 1.987, 7.413], [3.975, 5.969, 7.413], [1.987, 7.957, 7.413], [1.987, 3.974, 7.413], [5.97, 7.957, 7.413], [5.97, 3.974, 7.413], [0.0, 0.0, 9.457], [0.0, 3.982, 9.457], [3.982, 0.0, 9.457], [3.982, 3.982, 9.457], [1.991, 1.991, 9.457], [1.991, 5.974, 9.457], [5.974, 1.991, 9.457], [5.974, 5.974, 9.457], [1.98, 2.002, 11.387], [1.994, 5.95, 11.406], [5.979, 2.007, 11.404], [5.995, 5.958, 11.386], [0.006, 1.997, 11.443], [-0.012, 5.971, 11.443], [3.985, 2.016, 11.465], [3.975, 5.952, 11.465], [1.998, 0.008, 11.455], [1.981, 3.987, 11.456], [5.965, -0.002, 11.455], [5.981, 3.979, 11.456], [0.004, 7.965, 13.345], [0.001, 3.979, 13.502], [3.983, 7.966, 13.314], [3.986, 3.98, 13.433], [1.972, 2.034, 13.468], [1.944, 5.952, 13.48], [6.025, 2.01, 13.482], [5.994, 5.933, 13.469], [2.108, 1.947, 15.391], [2.0, 6.112, 15.452], [5.973, 1.843, 15.451], [5.859, 6.021, 15.387], [7.922, 2.389, 15.794], [8.018, 5.573, 15.799], [4.025, 1.639, 15.47], [3.946, 6.336, 15.471], [1.628, 0.065, 15.472], [2.404, 3.898, 15.777], [6.353, -0.07, 15.475], [5.57, 4.078, 15.783], [9.356, 8.313, 17.62], [6.583, 7.623, 17.622], [11.927, 6.631, 17.608], [9.309, 11.074, 17.594], [6.847, 10.135, 17.785], [11.976, 9.312, 17.604], [9.095, 5.804, 17.792], [6.632, 12.83, 17.599], [11.952, 11.954, 17.501], [10.632, 7.521, 19.83], [7.919, 6.641, 19.867], [5.311, 5.758, 19.791], [10.628, 10.185, 19.789], [8.019, 9.303, 19.865], [5.308, 8.423, 19.829], [10.64, 12.82, 19.804], [7.969, 11.953, 19.861], [5.3, 11.087, 19.802], [9.298, 8.415, 22.05], [6.643, 7.53, 22.05], [11.953, 6.645, 22.05], [9.298, 11.07, 22.05], [6.643, 10.185, 22.05], [11.953, 9.3, 22.05], [9.298, 5.76, 22.05], [6.643, 12.84, 22.05], [11.953, 11.955, 22.05], [10.625, 7.53, 24.273], [7.97, 6.645, 24.273], [5.315, 5.76, 24.273], [10.625, 10.185, 24.273], [7.97, 9.3, 24.273], [5.315, 8.415, 24.273], [10.625, 12.84, 24.273], [7.97, 11.955, 24.273], [5.315, 11.07, 24.273]]}, "notes_on_the_results": {"warnings": ["The ceramic's top, from which the height is taken, is at its highest O, and 0.36 Å above the bare face's. Of the atoms in its outer 1 Å, 4 of 8 O have risen by 0.34 to 0.36 Å and 2 of 4 Ti have risen by 0.14 Å. The rest have kept their heights within 0.1 Å."]}, "run_times": ["search of a film's placings with PET-MAD (96 atoms): 160 s on 16 vCPUs (AMD EPYC).", "r²SCAN+rVV10 relaxation of a slab, 5 runs (36 to 96 atoms): 65 to 277 s each on 16 vCPUs (AMD EPYC, Intel Xeon).", "r²SCAN+rVV10 levels of a slab (96 atoms): 43 s on 16 vCPUs (AMD EPYC)."]}